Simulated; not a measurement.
{"series": "Wet etching of SiH₂(OH)–Si(OH)₃, with 3 further water molecules", "what_changes": "the etchant", "about": "These values are gathered from the members' own records, and the series may have further members that aren't given here. A pair of members is compared in the methods that have both. The methods disagree on it if two put it in opposite orders, each by more than any stated margin, and it's otherwise too close to tell if one is within that margin. Signs are counted likewise. A percentage is null where the mean size is within the margin. Agreement between methods doesn't show that they're right.", "quantities": [{"quantity": "the free-energy barrier at 25 °C, in kJ/mol, as the largest rise from the separate reactants, their complex or an intermediate", "methods_and_checks": ["Each cluster is a free molecule, whose name gives the bond that breaks after a dash, or as atoms 1 and 2 of its SMILES, and one step's rate isn't a film's etch rate. The functionals' values are def2-TZVPD single points by PySCF 2.15.1, in SMD water unless another continuum is named, on B3LYP-D4's structures, which a learned potential proposed, and with B3LYP-D4's vibrations. Any CCSD(T) is Psi4 1.11's DLPNO, with MP2's correction to the basis limit and ωB97M-V's solvation. The separate reactants are the cluster alone, and the etchant with its waters, each at 1 mol/L but for water, which is pure. Every method's barrier is along the path whose top is the lowest found by ωB97M-V, though it may start from a minimum beside that path, and every method's highest free energy is on that same path, which needn't be the lowest by the other methods. These calculations missed their check against measurements. ωB97M-V's barriers are 13 kJ/mol (17%) off on average for molecules in water, and order 49 of 53 clearly different pairs rightly, but its differences are about as far off as the measured ones are large. Against films' etch rates it's 27 kJ/mol (30%) off for Si, Ge and their compounds, and 44 (54%) too low for metals' oxides. It orders only 24 of 35 clear pairs of films rightly, and wrongly makes nitride faster than silica in dilute HF, and Ge slower than Si in H₂O₂.", {"for": ["OH⁻"], "about": "Water's own path also runs in such a bath, so a barrier above water's doesn't mean that this etchant slows the step."}, {"for": ["H₂O₂, as an oxidant", "HO₂⁻, as an oxidant", "peracetic acid, as an oxidant"], "about": "In our oxidations by peroxides, ωB97M-V is on average 14 kJ/mol (about 12% of the barrier) above CCSD(T) at 100 highest saddles whose O–O is over 1.7 Å, by up to 49, but on average level with it at 292 shorter ones. So a barrier with a long O–O is probably too high, and its choice between two mechanisms with unlike O–O lengths is unreliable."}, {"for": ["H₂O₂, as an oxidant", "HO₂⁻, as an oxidant", "peracetic acid, as an oxidant"], "about": "The products' complex is the lowest oxidised form that was found, which may lie further steps beyond the last saddle."}], "members": [{"member": "water", "note": "Associative.", "ωB97M-V": 109.1, "PBE0-D3(BJ)": 113.5, "r²SCAN-D4": 113.6, "LC-ωPBE-D3(BJ)": 126.4, "CCSD(T)": 130.1, "ωB97M-V in C-PCM": 115.9}, {"member": "OH⁻", "note": "Associative.", "ωB97M-V": 46.1, "PBE0-D3(BJ)": 62.4, "r²SCAN-D4": 69.4, "LC-ωPBE-D3(BJ)": 65.2, "CCSD(T)": 56.2, "ωB97M-V in C-PCM": 46.3}, {"member": "HF", "note": "Associative.", "ωB97M-V": 86.1, "PBE0-D3(BJ)": 89.7, "r²SCAN-D4": 87.3, "LC-ωPBE-D3(BJ)": 107.5, "CCSD(T)": 98.6, "ωB97M-V in C-PCM": 84.5}, {"member": "F⁻", "note": "Associative. Its record lists a doubt.", "ωB97M-V": 67.2, "PBE0-D3(BJ)": 79.3, "r²SCAN-D4": 81.7, "LC-ωPBE-D3(BJ)": 99.5, "CCSD(T)": 78.0, "ωB97M-V in C-PCM": 56.4}, {"member": "HF₂⁻", "note": "Associative.", "ωB97M-V": 82.7, "r²SCAN-D4": 96.5, "LC-ωPBE-D3(BJ)": 119.2, "CCSD(T)": 102.2, "ωB97M-V in C-PCM": 77.2}, {"member": "H₂O₂, as an oxidant", "note": "Oxidation in several steps.", "ωB97M-V": 86.3, "PBE0-D3(BJ)": 73.7, "r²SCAN-D4": 60.5, "LC-ωPBE-D3(BJ)": 102.7, "CCSD(T)": 94.0, "ωB97M-V in C-PCM": 86.0}, {"member": "HO₂⁻, as an oxidant", "note": "Oxidation in several steps.", "ωB97M-V": 32.9, "PBE0-D3(BJ)": 36.0, "LC-ωPBE-D3(BJ)": 53.9, "CCSD(T)": 31.3}, {"member": "peracetic acid, as an oxidant", "note": "Oxidation in several steps.", "ωB97M-V": 75.1, "PBE0-D3(BJ)": 70.6, "r²SCAN-D4": 61.5, "LC-ωPBE-D3(BJ)": 77.8, "ωB97M-V in C-PCM": 86.5}]}, {"quantity": "the path's highest free energy above the separate reactants at 25 °C, in kJ/mol", "methods_and_checks": ["Each cluster is a free molecule, whose name gives the bond that breaks after a dash, or as atoms 1 and 2 of its SMILES, and one step's rate isn't a film's etch rate. The functionals' values are def2-TZVPD single points by PySCF 2.15.1, in SMD water unless another continuum is named, on B3LYP-D4's structures, which a learned potential proposed, and with B3LYP-D4's vibrations. Any CCSD(T) is Psi4 1.11's DLPNO, with MP2's correction to the basis limit and ωB97M-V's solvation. The separate reactants are the cluster alone, and the etchant with its waters, each at 1 mol/L but for water, which is pure. Every method's barrier is along the path whose top is the lowest found by ωB97M-V, though it may start from a minimum beside that path, and every method's highest free energy is on that same path, which needn't be the lowest by the other methods. These calculations missed their check against measurements. ωB97M-V's barriers are 13 kJ/mol (17%) off on average for molecules in water, and order 49 of 53 clearly different pairs rightly, but its differences are about as far off as the measured ones are large. Against films' etch rates it's 27 kJ/mol (30%) off for Si, Ge and their compounds, and 44 (54%) too low for metals' oxides. It orders only 24 of 35 clear pairs of films rightly, and wrongly makes nitride faster than silica in dilute HF, and Ge slower than Si in H₂O₂.", {"for": ["OH⁻"], "about": "Water's own path also runs in such a bath, so a barrier above water's doesn't mean that this etchant slows the step."}, {"for": ["H₂O₂, as an oxidant", "HO₂⁻, as an oxidant", "peracetic acid, as an oxidant"], "about": "In our oxidations by peroxides, ωB97M-V is on average 14 kJ/mol (about 12% of the barrier) above CCSD(T) at 100 highest saddles whose O–O is over 1.7 Å, by up to 49, but on average level with it at 292 shorter ones. So a barrier with a long O–O is probably too high, and its choice between two mechanisms with unlike O–O lengths is unreliable."}, {"for": ["H₂O₂, as an oxidant", "HO₂⁻, as an oxidant", "peracetic acid, as an oxidant"], "about": "The products' complex is the lowest oxidised form that was found, which may lie further steps beyond the last saddle."}], "members": [{"member": "water", "ωB97M-V": 109.1, "PBE0-D3(BJ)": 110.5, "r²SCAN-D4": 109.9, "LC-ωPBE-D3(BJ)": 126.4, "CCSD(T)": 130.1, "ωB97M-V in C-PCM": 115.9}, {"member": "OH⁻", "ωB97M-V": 28.6, "PBE0-D3(BJ)": 40.7, "r²SCAN-D4": 41.9, "LC-ωPBE-D3(BJ)": 54.4, "CCSD(T)": 39.2, "ωB97M-V in C-PCM": 23.4}, {"member": "HF", "ωB97M-V": 82.5, "PBE0-D3(BJ)": 89.7, "r²SCAN-D4": 87.0, "LC-ωPBE-D3(BJ)": 107.5, "CCSD(T)": 97.5, "ωB97M-V in C-PCM": 83.7}, {"member": "F⁻", "ωB97M-V": 67.2, "PBE0-D3(BJ)": 78.5, "r²SCAN-D4": 75.3, "LC-ωPBE-D3(BJ)": 99.5, "CCSD(T)": 78.0, "ωB97M-V in C-PCM": 55.4}, {"member": "HF₂⁻", "ωB97M-V": 82.7, "r²SCAN-D4": 93.6, "LC-ωPBE-D3(BJ)": 119.2, "CCSD(T)": 102.2, "ωB97M-V in C-PCM": 77.2}, {"member": "H₂O₂, as an oxidant", "ωB97M-V": 86.3, "PBE0-D3(BJ)": 73.7, "r²SCAN-D4": 60.5, "LC-ωPBE-D3(BJ)": 102.7, "CCSD(T)": 94.0, "ωB97M-V in C-PCM": 86.0}, {"member": "HO₂⁻, as an oxidant", "ωB97M-V": 27.2, "PBE0-D3(BJ)": 24.3, "r²SCAN-D4": 5.1, "LC-ωPBE-D3(BJ)": 51.9, "CCSD(T)": 27.0}, {"member": "peracetic acid, as an oxidant", "ωB97M-V": 75.1, "PBE0-D3(BJ)": 70.6, "r²SCAN-D4": 61.5, "LC-ωPBE-D3(BJ)": 77.8, "ωB97M-V in C-PCM": 86.5}]}, {"quantity": "the free energy of the whole reaction with the neutral reagent, between separate molecules with no explicit water at 25 °C, in kJ/mol", "methods_and_checks": ["Each cluster is a free molecule, whose name gives the bond that breaks after a dash, or as atoms 1 and 2 of its SMILES, and one step's rate isn't a film's etch rate. The functionals' values are def2-TZVPD single points by PySCF 2.15.1, in SMD water unless another continuum is named, on B3LYP-D4's structures, which a learned potential proposed, and with B3LYP-D4's vibrations. Any CCSD(T) is Psi4 1.11's DLPNO, with MP2's correction to the basis limit and ωB97M-V's solvation. The separate reactants are the cluster alone, and the etchant with its waters, each at 1 mol/L but for water, which is pure.", "Against eight measured equilibria, ωB97M-V's net reactions are 28 kJ/mol (109%) too favourable for the four in which HF replaces a borate's OH, and 6 (47%) off on average for the rest.", {"for": ["HF"], "about": "Against the NBS tables (Wagman et al., J. Phys. Chem. Ref. Data 11, Suppl. 2, 1982), ωB97M-V in SMD hydrates a lone HF 14 kJ/mol (43%) too weakly, and a water 4 kJ/mol (16%) too strongly, which by itself makes the side with HF too high."}], "members": [{"member": "water", "ωB97M-V": -134.7, "PBE0-D3(BJ)": -114.6, "r²SCAN-D4": -127.8, "LC-ωPBE-D3(BJ)": -119.8, "CCSD(T)": -131.3, "ωB97M-V in C-PCM": -138.6}, {"member": "HF", "ωB97M-V": -168.5, "PBE0-D3(BJ)": -146.7, "r²SCAN-D4": -163.2, "LC-ωPBE-D3(BJ)": -152.6, "CCSD(T)": -165.5, "ωB97M-V in C-PCM": -169.9}, {"member": "H₂O₂, as an oxidant", "ωB97M-V": -582.5, "PBE0-D3(BJ)": -557.0, "r²SCAN-D4": -573.9, "LC-ωPBE-D3(BJ)": -570.2, "CCSD(T)": -593.4, "ωB97M-V in C-PCM": -584.8}, {"member": "peracetic acid, as an oxidant", "ωB97M-V": -585.9, "PBE0-D3(BJ)": -558.0, "r²SCAN-D4": -567.7, "LC-ωPBE-D3(BJ)": -574.6, "CCSD(T)": -594.0, "ωB97M-V in C-PCM": -586.2}], "agreement": {"margin": 4.0, "all methods": {"on_each_member's_sign": {"agree": 4, "disagree": 0}, "on_each_pair's_order": {"agree": 5, "disagree": 1}}, "PBE0-D3(BJ) against ωB97M-V": {"on_each_member's_sign": {"agree": 4, "disagree": 0}, "on_each_pair's_order": {"agree": 5, "disagree": 0, "too_close_to_tell": 1}, "mean_difference": 23.8, "mean_absolute_difference_as_percent_of_the_mean_size": 6.5, "mean_absolute_difference_in_changes_between_members_as_percent_of_their_mean_size": 1.5}, "r²SCAN-D4 against ωB97M-V": {"on_each_member's_sign": {"agree": 4, "disagree": 0}, "on_each_pair's_order": {"agree": 5, "disagree": 0, "too_close_to_tell": 1}, "mean_difference": 9.75, "mean_absolute_difference_as_percent_of_the_mean_size": 2.7, "mean_absolute_difference_in_changes_between_members_as_percent_of_their_mean_size": 2.3}, "LC-ωPBE-D3(BJ) against ωB97M-V": {"on_each_member's_sign": {"agree": 4, "disagree": 0}, "on_each_pair's_order": {"agree": 5, "disagree": 0, "too_close_to_tell": 1}, "mean_difference": 13.6, "mean_absolute_difference_as_percent_of_the_mean_size": 3.7, "mean_absolute_difference_in_changes_between_members_as_percent_of_their_mean_size": 0.9}, "CCSD(T) against ωB97M-V": {"on_each_member's_sign": {"agree": 4, "disagree": 0}, "on_each_pair's_order": {"agree": 5, "disagree": 0, "too_close_to_tell": 1}, "mean_difference": -3.15, "mean_absolute_difference_as_percent_of_the_mean_size": 1.7, "mean_absolute_difference_in_changes_between_members_as_percent_of_their_mean_size": 3.1}, "ωB97M-V in C-PCM against ωB97M-V": {"on_each_member's_sign": {"agree": 4, "disagree": 0}, "on_each_pair's_order": {"agree": 5, "disagree": 0, "too_close_to_tell": 1}, "mean_difference": -1.98, "mean_absolute_difference_as_percent_of_the_mean_size": 0.5, "mean_absolute_difference_in_changes_between_members_as_percent_of_their_mean_size": 0.7}}}]}